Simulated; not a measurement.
{"formula": "La5Ni2Bi", "space_group": "I4/mcm", "property": "Bader charges", "method": {"name": "r²SCAN, with Bader's analysis of the density", "program": "our DFT code", "known_error": "In our tests on over 100 crystals, our DFT code's and VASP's mean charges of an element differed by 0.01 e in the median, and by about 0.3 e at most, in perchlorates, where our DFT code's match a calculation with all the electrons."}, "notes": ["A Bader charge is not an oxidation state: in a salt it's usually smaller, and in an alloy it also counts how the atoms share the space.", "Our own script averages the atoms' charges, and gives any maximum of the density on a bond between two like atoms of a non-metal or metalloid to those atoms.", "Electrons between the atoms, as in an electride, count as an atom's unless the density has a maximum there.", "The values leave out spin–orbit coupling."], "caution": "The crystal's structure or ground state is in some doubt; see the notes after the results.", "structure": {"cell": {"a": 8.149, "c": 13.975}, "sites": [["La", "4c", 0, 0, 0], ["La", "16l", 0.1527, 0.6527, 0.1337], ["Ni", "8h", 0.3599, 0.8599, 0], ["Bi", "4a", 0, 0, 0.25]], "relaxed_in": "r²SCAN", "starting_structure": "a calculated one from the Alexandria database"}, "values": {"mean_charges_e": {"La": 1.0, "Ni": -1.63, "Bi": -1.74}, "mean_basin_volumes_Å3": {"La": 27.3, "Ni": 26.2, "Bi": 43.0}}, "ground_state": {"method": "r²SCAN", "program": "our DFT code", "energy_above_hull_meV_per_atom": 57, "magnetic_order": "ferromagnetic"}, "notes_on_the_results": {"notes": ["The remaining notes are on the crystal's structure and ground state.", "DFT often gives a metal weak moments that the real one lacks, so this one's may not be real."]}, "run_times": {"this_property": ["Our DFT code, r²SCAN single point with Bader charges, 2 runs (16 atoms, 200 k-points, spin-polarised): 2.3 to 2.6 min each on 16 vCPUs."]}}